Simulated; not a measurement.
{"material": "amorphous Ge₃₃Te₆₇", "nominal_atomic_percent": {"Ge": 33.0, "Te": 67.0}, "how_its_cells_were_made": "A learned potential (a NEP) cooled 6 melts of about 100 atoms (starting temperature 1200 K) at 0.7 to 2.1 K/ps, under 0.3 GPa, and another, PET-MAD, annealed them. VASP, in r²SCAN+rVV10 without spin, then relaxed each glass's atoms and volume at 0 K. The melts were cooled under a load, which was chosen to bring six trial glasses near their measured densities. So fast a quench leaves more disorder than a real glass has, and the composition may really crystallise or unmix.", "cell": "Number 2 of 6. One cell's values scatter about the glass's.", "atoms_in_the_cell": {"Ge": 33, "Te": 67}, "structure": {"method": "A learned potential's quench, last relaxed in r²SCAN+rVV10 by our DFT code.", "cubic_cell_side_angstrom": 14.991, "positions_angstrom": {"Ge": [[9.35, 9.53, 2.15], [10.06, 14.28, 11.45], [3.43, 8.88, 6.48], [11.06, 3.8, 7.59], [5.79, 5.51, 5.87], [9.19, 1.5, 5.31], [3.89, 12.31, 5.59], [11.56, 7.83, 14.92], [14.97, 12.01, 6.91], [6.35, 2.69, 3.18], [11.46, 10.69, 8.82], [8.75, 12.4, 10.29], [8.43, 0.16, 13.16], [4.14, 5.05, 14.52], [14.24, 3.46, 4.84], [0.87, 8.98, 13.7], [3.84, 1.81, 6.21], [3.22, 4.18, 3.68], [2.37, 10.26, 1.76], [10.9, 11.29, 4.78], [1.74, 12.63, 13.87], [4.62, 9.78, 13.98], [9.24, 3.31, 9.23], [14.3, 6.01, 13.76], [2.22, 1.33, 9.32], [9.97, 10.26, 6.92], [10.61, 5.04, 5.47], [7.87, 6.45, 0.04], [5.34, 8.02, 12.22], [7.27, 4.72, 11.82], [9.18, 14.64, 1.41], [6.19, 0.9, 9.83], [0.96, 2.98, 0.58]], "Te": [[6.26, 1.44, 12.36], [12.16, 7.13, 12.44], [3.78, 13.81, 0.01], [4.49, 2.72, 9.08], [8.42, 12.3, 7.67], [14.49, 13.26, 9.18], [11.8, 1.19, 10.9], [7.96, 7.43, 12.56], [7.08, 8.26, 1.75], [13.63, 9.87, 6.31], [8.43, 11.57, 3.4], [12.98, 5.83, 4.8], [6.5, 12.3, 11.67], [12.81, 1.99, 6.81], [11.64, 12.7, 12.81], [3.75, 1.67, 3.36], [11.49, 13.44, 1.99], [5.36, 14.35, 6.29], [13.74, 3.52, 14.19], [11.45, 8.92, 3.59], [12.69, 2.28, 2.71], [11.89, 0.28, 4.5], [9.94, 10.19, 10.88], [1.8, 7.49, 5.01], [7.67, 0.04, 3.56], [1.39, 0.75, 6.95], [11.86, 13.28, 8.37], [0.09, 4.48, 8.44], [9.66, 1.7, 14.87], [6.68, 4.15, 14.94], [14.91, 13.51, 4.78], [0.94, 9.91, 3.93], [3.12, 2.56, 14.19], [2.48, 11.18, 7.58], [13.0, 14.3, 14.66], [5.49, 9.27, 9.87], [2.71, 14.16, 10.75], [5.29, 5.62, 3.15], [3.13, 8.09, 0.51], [0.5, 14.58, 12.67], [13.65, 9.35, 9.18], [5.32, 10.14, 5.1], [2.49, 13.22, 3.58], [0.29, 11.52, 0.69], [8.49, 0.85, 8.68], [9.0, 8.0, 7.84], [10.28, 5.73, 0.75], [0.61, 2.88, 10.68], [4.6, 5.47, 11.78], [2.6, 10.7, 12.24], [8.64, 6.79, 5.38], [7.85, 13.13, 14.75], [1.13, 4.96, 2.28], [0.15, 0.85, 1.85], [1.23, 6.64, 12.21], [2.9, 4.67, 6.23], [4.63, 11.77, 1.7], [12.58, 5.44, 8.97], [9.81, 3.47, 3.53], [10.19, 3.29, 11.69], [13.98, 7.56, 0.92], [7.4, 5.08, 9.11], [5.28, 13.46, 9.22], [3.99, 7.34, 8.51], [6.73, 2.91, 5.87], [10.45, 10.15, 14.85], [13.41, 9.6, 12.19]]}}, "density": {"method": "The volume that VASP's r²SCAN+rVV10 gave after the learned potential's quench.", "known_error": "It was about 4% under the measured density in 32 chalcogenide glasses and films.", "g_per_cm3": 5.4}, "thermal_conductivity": {"method": "Calculated by the harmonic theory of Allen and Feldman, in r²SCAN+rVV10 without spin, by our plane-wave PAW DFT code. That relaxed the cell's atoms again at its volume, to 0.003 eV/Å, and found its force constants by perturbation theory, at 300 eV and Γ. They were interpolated to 4×4×4 wavevectors. The long-ranged forces of the Born charges are left out in this cell, where the filled and empty levels at that k-point, which may be a defect's, lie within 0.5 eV, and the levels there are smeared by 0.05 eV. A mode's diffusivity sums its couplings to the others by the heat flux, and we gave that sum's delta function a Gaussian's standard deviation of 0.29 meV, which is four spacings of the lower half of the modes. The modes have Bose–Einstein statistics, and the structure is frozen at every temperature. Anharmonicity, the long free paths of sound waves, any electrons' heat and a film's interfaces are left out.", "known_error": "It usually reads low, and it failed its check on changes. For about 35 chalcogenide glasses and films at room temperature, it gave a median of about 0.75 of the measured value, and 0.6 to 1.15 for eight in ten. Most bulk selenides read about 0.7, as did Ge₂Sb₂Te₅, the best-measured film, while one laboratory's films and two Te-rich glasses mostly read high. It followed the changes among bulk Ge–Ga–Se glasses, but among like tellurides it did worse than assuming none. Other temperatures are unchecked, and many such glasses soften or crystallise below 600 K.", "at_300_k_w_per_m_k": 0.13, "along_x_y_and_z_at_300_k_w_per_m_k": [0.137, 0.106, 0.148], "by_temperature_w_per_m_k": {"100 K": 0.123, "150 K": 0.127, "200 K": 0.129, "250 K": 0.13, "300 K": 0.13, "400 K": 0.131, "500 K": 0.131, "600 K": 0.131}}, "notes_on_the_results": {"remarks": ["1 of the 6 melts showed Bragg peaks at first, and ended amorphous only when cooled again, faster."]}, "run_times": ["r²SCAN+rVV10 relaxation, perturbation theory and Allen–Feldman sums in our DFT code (100 atoms): 2,945 s on 16 vCPUs (AMD EPYC)."]}